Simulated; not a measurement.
{"title": "The residual resistivity of NiSi (MnP type) with Zn on sites of Si, 12.0 for each 100 of all its sites, which is 24% of its Si sites", "composition, at.%": {"Ni": 50.0, "Si": 38.0, "Zn": 12.0}, "the perfect crystal": "NiSi (MnP type), Pnma (62)", "series": ["The residual resistivity of NiSi (MnP type) with Zn on sites of Si", "The residual resistivity of NiSi (MnP type) with defects, about 12 for each 100 of all the crystal's sites", "The residual resistivity of silicides with Zn on sites of Si, about 12 for each 100 of all the crystal's sites"], "method": "The Kubo–Greenwood formula, summed by our own script on the levels and velocities of plane-wave PAW DFT in VASP 6.6.1, in r²SCAN, PBEsol and LDA, all on structures that PBEsol relaxed at 400 eV on 2×2×2 k-points. Each method has one self-consistent run on each cell, on 8 other inequivalent k-points, at 400 eV, with a Gaussian smearing of 0.1 eV and the PBE PAW datasets Si, Ni and Zn. These cells have no spin, since PBEsol, begun with parallel moments, had kept none over 0.15 μB by the end of its relaxation, though its iterations can lose weak ones. A periodic cell conducts perfectly by itself, so each one's conductivity, as a mean over directions, was summed with an added scattering rate η of 0.1 to 0.5 eV (a Lorentzian's half width), and fitted to 1/(ρ + aη) + cη. The result is the cells' mean ρ, and the extrapolation is our own. The atoms are at rest, so it leaves out phonons, as well as grain boundaries, surfaces, spin–orbit coupling and localisation beyond the cell.", "structures found by": "Three supercells of different shapes each had 96 Ni and 96 Si sites. In each, 23 random Si atoms were replaced by Zn. Each cell was shaken and relaxed on the learned potential PET-MAD, and PBEsol then relaxed its atoms and its cell. The disorder is frozen in, and wasn't annealed. We didn't calculate whether the crystal would hold so much, or would hold it in this form, so a real film may instead have other defects, clusters or a second phase.", "our tests": "We compared about 680 of our results with about 3 defects for each 100 sites, in PBEsol, with the dilute limit by another method and program, which they needn't match exactly. In hosts with ample carriers, about 530 defects with no spin gave a median of 0.99 times that limit, with four fifths between 0.78 and 1.22 times, and all between 0.3 and 2.5. Another 70 weak scatterers, whose limit is under 5 µΩ·cm, gave 0.8 to 2.3 times, and 34 that were run with spin 0.2 to 1.9. In semimetals and other hosts with few carriers, 46 gave 0.1 to 3.3 times. That leaves out the cases that we call unresolved and ten whose guests lay in another place, and no larger amount was compared. The functionals share these errors, so their spread is no bound on them.", "lab check": "This method narrowly passed its lab check on crystals. r²SCAN (or PBEsol, for three with moments) was off by a factor of 1.32 on average, where our limit for passing is 1.35, against the measured residual resistivities of 21 crystals with 2 to 26% of vacancies or solutes. It gave 0.6 to 1.3 times the measured value, but 3.5 times for one nitride whose perfect crystal is unstable. It put in the right order all ten pairs that differ only in amount, and whose measured values differ by over 20%. None had interstitials or exchanged atoms, and none was of NiAl, TiN, Ru, Mo, Rh or Ir.", "doubts": ["Some of these results are doubtful; see the notes after them."], "results": {"r²SCAN": {"the residual resistivity, in µΩ·cm": 42.0, "the same from each cell alone, µΩ·cm": [37.1, 43.1, 45.8], "the same from η of 0.2 to 0.6 eV, µΩ·cm": 48.9, "the same for the perfect crystal, which should give zero, µΩ·cm": 0.9, "states at the Fermi level, per eV and atom": 0.26, "the perfect crystal's states there": 0.26}, "PBEsol": {"the residual resistivity, in µΩ·cm": 41.2, "the same from each cell alone, µΩ·cm": [36.4, 41.8, 45.3], "the same from η of 0.2 to 0.6 eV, µΩ·cm": 48.0, "the same for the perfect crystal, which should give zero, µΩ·cm": 1.0, "states at the Fermi level, per eV and atom": 0.28, "the perfect crystal's states there": 0.27}, "LDA": {"the residual resistivity, in µΩ·cm": 41.2, "the same from each cell alone, µΩ·cm": [36.6, 41.7, 45.2], "the same from η of 0.2 to 0.6 eV, µΩ·cm": 47.8, "the same for the perfect crystal, which should give zero, µΩ·cm": 0.9, "states at the Fermi level, per eV and atom": 0.29, "the perfect crystal's states there": 0.27}}, "the methods' range, as % of their mean": 2, "the resistivity over the number of defects for each 100 of all the sites, µΩ·cm": {"r²SCAN": 3.5, "PBEsol": 3.4, "LDA": 3.4}, "each element's rough share of the states at the Fermi level within the atoms' spheres, in r²SCAN, %": {"Ni": 84, "Si": 11, "Zn": 5}, "the relaxed cells, in PBEsol": {"density, g/cm³": 6.66, "the perfect crystal's density, g/cm³": 6.09, "swelling over the perfect crystal with as many sites, % by volume (unsure by 0.5 points or more)": 0.9, "the largest principal strain of any cell against the perfect crystal, at equal volumes, % (unsure by up to 2 points)": 8.8, "rms move of the atoms from their sites, Å": 0.14, "shortest and typical distance from an atom of the first element to the nearest of the second, Å": {"Zn–Zn": [2.52, 3.01], "Zn–Si": [2.46, 2.6], "Zn–Ni": [2.3, 2.37], "Si–Si": [2.51, 2.6], "Si–Ni": [2.19, 2.26], "Ni–Ni": [2.45, 2.61]}}, "the first cell": {"vectors, Å": [[-0.013, 6.092, -11.682], [-10.739, -6.099, -5.856], [-10.735, 6.108, 5.838]], "atoms, Å": [["Si", -15.09, 0.75, -5.48], ["Si", -14.37, 2.19, -2.53], ["Si", -11.66, 2.22, -0.52], ["Si", -11.8, 8.38, -6.34], ["Si", -12.47, 6.88, -9.18], ["Si", -15.11, 3.84, -11.31], ["Si", -14.4, 5.31, -8.45], ["Si", -11.68, 5.24, -6.18], ["Si", -15.2, 3.82, -5.47], ["Si", -14.33, 5.27, -2.49], ["Si", -11.79, 5.32, -0.33], ["Si", -12.39, 3.75, -3.33], ["Si", -15.04, 3.71, 0.42], ["Si", -3.64, -0.89, -2.59], ["Si", -11.68, 11.48, -6.21], ["Si", -15.09, 6.8, -5.54], ["Si", -3.7, 2.28, -8.36], ["Si", -11.72, 8.41, -0.47], ["Si", -12.49, 6.89, -3.3], ["Si", -9.78, -2.29, -5.52], ["Si", -8.97, -0.73, -2.56], ["Si", -6.34, 5.31, -11.98], ["Si", -7.11, -2.26, -3.28], ["Si", -8.97, 2.28, -8.34], ["Si", -7.05, 0.64, -9.17], ["Si", -9.77, 0.8, -5.43], ["Si", -6.97, 0.79, -3.28], ["Si", -9.65, 0.77, 0.35], ["Si", -6.34, 8.34, -6.35], ["Si", -7.12, 6.93, -9.15], ["Si", -9.77, 3.76, -11.24], ["Si", -9.05, 5.36, -8.36], ["Si", -6.98, 3.81, -9.13], ["Si", -9.08, 5.37, -2.58], ["Si", -6.34, 5.36, -0.36], ["Si", -7.11, 3.82, -3.36], ["Si", -9.76, 3.82, 0.42], ["Si", -17.14, 5.41, -12.04], ["Si", -7.09, 3.79, 2.56], ["Si", -9.77, 6.87, -5.49], ["Si", -7.03, 6.88, -3.25], ["Si", -9.75, 6.83, 0.33], ["Si", -19.8, 2.27, -2.58], ["Si", -17.1, 2.35, -0.39], ["Si", -17.85, 0.83, -3.38], ["Si", -9.71, 9.84, -5.45], ["Si", -19.77, 5.34, -8.39], ["Si", -17.86, 3.74, -9.09], ["Si", -4.46, 0.83, -5.44], ["Si", -1.74, 0.73, -3.27], ["Si", -4.37, 0.86, 0.35], ["Si", -12.47, 0.86, -15.02], ["Si", -4.4, 3.81, -11.24], ["Si", -3.65, 5.4, -8.45], ["Si", -11.72, -0.69, -12.03], ["Si", -1.71, 3.82, -9.22], ["Si", -4.33, 3.81, -5.46], ["Si", -14.33, -0.69, -8.38], ["Si", -12.47, -2.33, -9.12], ["Si", -15.21, -2.37, -5.55], ["Si", -14.46, -0.71, -2.57], ["Si", -11.7, 5.35, -11.99], ["Si", -12.42, -2.22, -3.27], ["Si", -15.18, 0.72, -11.38], ["Si", -11.74, 2.34, -6.22], ["Si", -12.42, 0.92, -9.15], ["Si", -9.78, -5.27, -5.47], ["Si", -9.11, 2.28, -14.13], ["Si", -6.33, 2.21, -12.14], ["Si", -17.78, 6.88, -9.18], ["Si", -9.82, -2.25, -11.28], ["Si", -9.1, -0.77, -8.4], ["Si", -6.34, -0.81, -6.26], ["Ni", -16.17, 0.78, -1.87], ["Ni", -13.52, 2.37, -4.77], ["Ni", -10.83, 2.24, -4.03], ["Ni", -13.37, 0.7, -1.13], ["Ni", -16.05, 6.8, -7.71], ["Ni", -13.35, 2.23, 0.97], ["Ni", -10.78, 2.18, 1.67], ["Ni", -13.32, 6.7, -6.93], ["Ni", -16.06, 3.96, -7.7], ["Ni", -13.48, 5.38, -10.59], ["Ni", -10.71, 5.43, -9.89], ["Ni", -13.41, 3.92, -6.85], ["Ni", -15.97, 3.79, -1.77], ["Ni", -13.44, 5.31, -4.68], ["Ni", -10.85, 5.44, -3.99], ["Ni", -13.36, 3.74, -1.12], ["Ni", -5.39, 3.86, -13.44], ["Ni", -13.56, 5.43, 1.05], ["Ni", -10.8, 5.43, 1.74], ["Ni", -13.38, 10.04, -6.8], ["Ni", -5.27, 0.63, -7.68], ["Ni", -13.48, 8.36, -4.75], ["Ni", -10.87, 8.36, -4.12], ["Ni", -13.42, 6.88, -1.12], ["Ni", -10.64, 3.97, -13.5], ["Ni", -8.05, -0.73, -4.74], ["Ni", -5.39, -0.85, -4.07], ["Ni", -8.02, 3.82, -12.76], ["Ni", -10.66, 0.87, -7.67], ["Ni", -7.98, 2.31, -10.54], ["Ni", -5.38, 2.18, -9.9], ["Ni", -8.05, 0.66, -6.97], ["Ni", -10.65, 0.62, -1.77], ["Ni", -8.02, 2.15, -4.7], ["Ni", -5.41, 2.38, -4.04], ["Ni", -7.95, 0.56, -1.08], ["Ni", -10.78, 6.76, -7.64], ["Ni", -8.08, 2.34, 1.06], ["Ni", -5.44, 2.29, 1.8], ["Ni", -8.01, 6.81, -6.94], ["Ni", -10.66, 3.81, -7.65], ["Ni", -8.08, 5.28, -10.54], ["Ni", -5.41, 5.44, -9.88], ["Ni", -8.03, 3.86, -7.08], ["Ni", -10.76, 3.93, -1.79], ["Ni", -8.11, 5.49, -4.65], ["Ni", -5.32, 5.33, -4.0], ["Ni", -8.05, 4.03, -1.11], ["Ni", -10.75, 9.96, -7.52], ["Ni", -8.04, 5.33, 1.09], ["Ni", -16.19, -0.77, -4.06], ["Ni", -7.91, 9.91, -6.84], ["Ni", -10.81, 6.76, -1.79], ["Ni", -8.03, 8.31, -4.79], ["Ni", -16.23, 2.3, -10.0], ["Ni", -8.02, 6.72, -1.1], ["Ni", -10.69, 6.84, 4.0], ["Ni", -18.99, 2.25, -4.78], ["Ni", -16.04, 2.21, -4.02], ["Ni", -18.74, 0.89, -1.07], ["Ni", -10.8, 10.04, -1.81], ["Ni", -18.87, 5.37, -10.56], ["Ni", -16.25, 5.23, -9.85], ["Ni", -18.86, 3.92, -6.94], ["Ni", -5.29, 0.49, -1.83], ["Ni", -2.67, 2.25, -4.79], ["Ni", -10.83, -3.88, -9.93], ["Ni", -2.66, 0.54, -1.1], ["Ni", -5.36, 6.78, -7.71], ["Ni", -13.5, -3.71, -4.71], ["Ni", -10.73, -3.72, -3.97], ["Ni", -13.4, 0.59, -12.8], ["Ni", -5.18, 3.88, -7.79], ["Ni", -2.71, 5.4, -10.55], ["Ni", -10.75, -0.8, -15.76], ["Ni", -2.64, 3.86, -7.0], ["Ni", -5.34, 4.04, -1.87], ["Ni", -13.44, -0.7, -10.55], ["Ni", -10.88, -0.75, -9.84], ["Ni", -13.45, -2.16, -6.98], ["Ni", -16.15, 3.96, -13.47], ["Ni", -13.65, -0.95, -4.75], ["Ni", -10.63, -0.85, -4.02], ["Ni", -13.39, 4.07, -12.76], ["Ni", -16.04, 0.63, -7.67], ["Ni", -13.6, 2.18, -10.7], ["Ni", -10.67, 2.3, -9.78], ["Ni", -13.36, 0.8, -6.93], ["Ni", -10.73, 0.63, -13.65], ["Ni", -8.12, -3.79, -4.7], ["Ni", -16.28, 2.44, 1.83], ["Ni", -8.0, 0.79, -12.9], ["Ni", -10.62, -2.33, -7.77], ["Ni", -8.26, -0.74, -10.53], ["Ni", -15.98, 5.4, -3.98], ["Ni", -8.06, -2.29, -6.93], ["Zn", -12.44, 0.63, -3.42], ["Zn", -15.18, 0.81, 0.43], ["Zn", -14.38, 8.42, -8.37], ["Zn", -12.45, 3.76, -9.2], ["Zn", -12.4, 3.79, 2.51], ["Zn", -9.78, 0.85, -11.39], ["Zn", -6.35, 2.33, -6.35], ["Zn", -9.03, 2.29, -2.43], ["Zn", -6.39, 2.3, -0.62], ["Zn", -9.12, 8.43, -8.34], ["Zn", -6.35, 5.21, -6.17], ["Zn", -9.66, 3.8, -5.36], ["Zn", -9.01, 5.29, 3.33], ["Zn", -9.12, 8.36, -2.48], ["Zn", -17.14, 2.32, -6.3], ["Zn", -17.16, 5.34, -6.11], ["Zn", -3.72, 2.25, -2.42], ["Zn", -11.81, -3.79, -6.3], ["Zn", -14.44, 2.36, -14.07], ["Zn", -11.77, 2.3, -12.16], ["Zn", -11.71, -0.77, -6.2], ["Zn", -14.47, 2.34, -8.39], ["Zn", -17.74, 3.81, -3.38]]}, "notes_on_the_results": {"doubts": ["A cell changed its shape by 9%, which a film's surroundings might not allow. So it may no longer have the named structure."]}, "run_times": ["relaxations with the learned potential PET-MAD, and not DFT, 4 runs (192 atoms): 35 to 49 s each on 4 vCPUs (AMD EPYC).", "PBEsol test for moments, in VASP, 4 runs (192 atoms): 892 to 2,163 s each on 32 vCPUs (AMD EPYC, Intel Xeon).", "PBEsol relaxation, in VASP, 4 runs (192 atoms): 1,299 to 4,419 s each on 32 vCPUs (AMD EPYC, Intel Xeon).", "r²SCAN single point with optical matrix elements, in VASP, 6 runs (192 atoms): 1,381 to 3,590 s each on 32 vCPUs (AMD EPYC, Intel Xeon).", "PBEsol single point with optical matrix elements, in VASP, 6 runs (192 atoms): 1,241 to 2,519 s each on 32 vCPUs (AMD EPYC, Intel Xeon).", "LDA single point with optical matrix elements, in VASP, 6 runs (192 atoms): 884 to 2,712 s each on 32 vCPUs (AMD EPYC, Intel Xeon)."]}